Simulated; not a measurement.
{"formula": "MnGeO4", "space_group": "I4_1md", "property": "relaxed structure and formation energy", "method": {"name": "r²SCAN+U (U = 1.7 eV on Mn)", "program": "dft", "known_error": "On oxides and halides with a U in our tests, it missed measured formation enthalpies by 0.03 eV per atom and volumes by 1% on average. Its competing phases and elements may have used one too. Put on one zero, their energies agreed within 0.13 meV per atom in nine of ten, but about one magnetic run in fifty ended in another state."}, "notes": ["A learned potential took the relaxation's first steps, and DFT finished it. No distortion of lower symmetry was looked for, except any that an order of spins or orbitals brings, so the crystal may be unstable against one.", "The hull is built from a list of measured and predicted phases of these elements, in the same method. Most of those were relaxed by a learned potential and then loosely by DFT, which in a few left the potential's cell as it was.", "The energies of the metals with a U, and of O₂, F₂ and Cl₂, each have a shift that is fitted to measured formation enthalpies.", "A label such as O1 counts that element's sites, in the structure's order.", "The formation energy is relative to Mn's fitted energy, diamond Ge and O₂'s fitted energy.", "Its gap is called direct or indirect in the zone of the magnetic cell, which is twice as large as the crystal's primitive cell and folds its bands.", "In our tests on oxides, the gap in r²SCAN with a U missed measured ones by 0.5 eV on average, and was about as often too wide as too narrow.", "r²SCAN+U can choose the wrong magnetic order, or give one to a crystal that really has none."], "caution": "Some of these results are doubtful; see the notes after them.", "values": {"formation_energy_eV_per_atom": -1.875, "energy_above_hull_meV_per_atom": 1, "band_gap_eV": 1.38, "gap_is_direct": false, "least_direct_gap_eV": 1.54, "density_g_per_cm3": 5.7, "volume_Å3_per_atom": 9.3, "magnetic_order": "antiferromagnetic", "kind_of_order_is_decided_in_this_method": true, "net_moment_μB_per_formula_unit": 0.0, "dimensions_of_bonding": 3, "is_polar": true, "nearest_neighbours_Å": {"Ge–O": 1.87, "Mn–O": 1.89}, "neighbours": {"Mn": "6 O (4 at 1.89 and 2 at 1.90 Å) [MnO₆ octahedron, angles 79 to 101°]", "Ge": "6 O (2 at 1.87, 2 at 1.88 and 2 at 1.90 Å) [GeO₆ octahedron, angles 80 to 100°]", "O1": "2 Ge at 1.87 and 1.90 Å and 1 Mn at 1.89 Å", "O2": "1 Ge at 1.88 Å and 2 Mn at 1.89 and 1.90 Å"}, "shortest_distances_of_other_pairs_Å": {"Mn–Ge": 2.88, "Mn–Mn": 3.43, "Ge–Ge": 3.43}, "lowest_mixture_of_other_formulas": [{"formula": "MnGe2O6", "space_group": "P4_2/mnm", "share_of_atoms": 0.75, "formation_energy_eV_per_atom": -1.89, "structure_is_from": "Alexandria"}, {"formula": "MnO2", "space_group": "P4_2/mnm", "share_of_atoms": 0.25, "formation_energy_eV_per_atom": -1.836, "structure_is_from": "the Materials Project"}], "energy_above_that_mixture_meV_per_atom": 1}, "structure": {"cell": {"a": 6.217, "c": 5.774}, "sites": [["Mn", "4a", 0, 0, 0], ["Ge", "4a", 0, 0, 0.4986], ["O", "8b", 0, 0.3058, 0.5012], ["O", "8b", 0, 0.3062, 0.9983]], "relaxed_in": "r²SCAN+U (U = 1.7 eV on Mn)", "before_relaxation": {"source": "a calculated one from the Alexandria database", "space_group": "I4_1md", "cell": {"a": 6.319, "c": 5.879}, "sites": [["Mn", "4a", 0, 0, 0], ["Ge", "4a", 0, 0, 0.4982], ["O", "8b", 0, 0.3066, 0.502], ["O", "8b", 0, 0.307, 0.9965]]}}, "notes_on_the_results": {"notes": ["Through its 6 O, Mn shares edges with 2 Ge, and corners with 4 Mn (Mn–O–Mn 129°) and 4 Ge. Through its 6 O, Ge shares edges with 2 Mn, and corners with 4 Mn and 4 Ge (Ge–O–Ge 131°).", "Another structure of this formula, one built by analogy with a form of MnVO₄, in space group Cmmm, lies 1 meV per atom below the crystal, which counts as a tie, and has nearly the same volume.", "The relaxed crystal is itself among the listed phases, one from Alexandria.", "Occupations of the d shells' natural orbitals, out of 1 for each spin, with U = 1.7 eV on Mn: Mn, majority 0.99 × 3, 0.48, 0.46 and minority 0.33, 0.31, 0.15 × 2, 0.07."]}, "run_times": {"relaxation_and_ground_state": ["The learned potential PET-OMat, first guess at the structure, which DFT may not use (12 atoms): 11 s on 4 vCPUs (AMD EPYC).", "r²SCAN+U single point, 10 runs: from 6 s (12 atoms, 5×5×5 k-mesh, light settings) to 52 s (12 atoms, 360 k-points, spin-polarised) on 4 vCPUs, summing to 2.9 min.", "r²SCAN+U single point, 3 runs (24 atoms, spin-polarised): from 8 s (64 k-points, light settings) to 24 s (180 k-points) on 16 vCPUs (AMD EPYC), summing to 42 s.", "r²SCAN+U relaxation, 2 runs (spin-polarised): 7 s (12 atoms, 72 k-points, 6 steps) and 39 s (24 atoms, 48 k-points, 4 steps) on 16 vCPUs.", "r²SCAN+U relaxation (12 atoms, 5×5×5 k-mesh, spin-polarised, 5 steps): 47 s on 4 vCPUs (AMD EPYC 7R43).", "r²SCAN+U single point with band energies, 2 runs (24 atoms, 180 k-points, spin-polarised): 26 s (bands at 10 k-points) and 49 s (bands at 87 k-points) on 16 vCPUs (AMD EPYC).", "Together these used 59 vCPU-minutes."]}}